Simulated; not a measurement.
{"formula": "Na2MnSe2S", "space_group": "C2/m", "property": "band gap", "method": {"name": "HSE06, without phonons or spin–orbit coupling", "program": "dft", "known_error": "In our tests on 44 magnetic insulators of 3d metals, HSE06 missed the measured gap, mostly an edge of absorption, by 0.7 eV on average, and was usually too wide."}, "notes": ["Whether the gap is direct is judged in the zone of the magnetic cell, which is twice as large as the crystal's primitive cell and folds its bands.", "The remaining notes are on the crystal's structure and ground state.", "r²SCAN can choose the wrong magnetic order, or give one to a crystal that really has none."], "values": {"band_gap_eV": 0.89, "gap_type": "indirect", "least_direct_gap_eV": 1.02}, "structure": {"cell": {"a": 6.617, "b": 11.357, "c": 7.004, "beta": 108.69}, "sites": [["Na", "2a", 0, 0, 0], ["Na", "2d", 0, 0.5, 0.5], ["Na", "4g", 0, 0.3536, 0], ["Mn", "4h", 0, 0.1599, 0.5], ["Se", "8j", 0.2422, 0.1905, 0.2907], ["S", "4i", 0.1886, 0, 0.7028]], "relaxed_in": "r²SCAN", "starting_structure": "a calculated one from the Open Quantum Materials Database"}, "ground_state": {"method": "r²SCAN", "program": "dft", "energy_above_hull_meV_per_atom": 30, "band_gap_eV": 0.69, "magnetic_order": "antiferromagnetic"}, "run_times": {"this_property": ["HSE06 single point with band energies, 2 runs (24 atoms, 24 k-points, bands at 5 k-points, spin-polarised): 38 to 76 s each on 32 vCPUs.", "PBEsol+U single point, 6 runs (24 atoms, 9 k-points, spin-polarised): 8 to 20 s each on 4 vCPUs (AMD EPYC), summing to 88 s.", "PBEsol+U search for the lowest filling of the orbitals (24 atoms, 9 k-points, spin-polarised, light settings): 32 s on 4 vCPUs (AMD EPYC).", "Together these used 69 vCPU-minutes."]}}